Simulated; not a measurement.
{"material": "amorphous Sc₀.₇Si₀.₃O₁.₆₅ on Ge", "family": "amorphous insulators on silicon, germanium and other cubic channels", "design": {"channel": "Ge", "host": "Sc", "guest": "Si", "share": 0.3, "nitrogen": 0}, "what": "one cell of amorphous Sc₀.₇Si₀.₃O₁.₆₅", "formula": "Sc28O66Si12", "method": "Quenched from the melt with the learned potential PET-MAD, which also gave the vibrations, and relaxed with its cell in r²SCAN (our DFT code). The gap with vibrations is from one snapshot, so its difference from the gap at rest is noisy. A gap is at Γ. It passes over one filled level for every 20 anions, and up to as many empty ones that are spread over fewer than ten atoms. The number of empty levels that are passed over is 0 in r²SCAN, 0 in HSE06, and in dielectric-dependent PBE0 0 at rest and 1 in the snapshot. So those four gaps may not all end on the same level. With no empty level passed over in each, and the same filled ones, the gaps would be 4.39, 5.59, 6.85 and 6.56 eV. Our DFT code is version 0.2.0, and VASP is version 6.6.1, in our patched build r10. PET-MAD gives forces in two ways, as the gradient of its energy and by a quicker direct prediction, which needn't agree with it. This cell was quenched with the gradient, and the glasses in the method's own check against measurements with the direct forces. The optical permittivity is from r²SCAN in VASP.", "check_against_measurements": {"summary": "This method failed its check, against internal photoemission from one group on 12 channels and photoemission from seven groups on silicon. Between channels, a change in the insulator's conduction edge over the channel's valence edge was 0.68 eV off (root mean square), where 0.5 was allowed and predicting no change gives 0.70. A change of insulator was 0.69 eV off for electrons, against 0.64, and 0.87 for holes, against 0.92. Without silica, both were about twice as far off as predicting no change. Against internal photoemission, the conduction edges of insulators other than silica lay 0.5 eV too low on silicon, on average, and 0.5 eV too high on germanium. Barriers for holes were 0.7 eV too high on average, and Al₂O₃'s and HfO₂'s on silicon 0.9 to 2.3 eV too high. Nine of the alloy channels weren't compared, SiGe among them. The channel's gap, which the barrier for electrons subtracts, is unchecked, as are the density, the permittivity and the bonds.", "properties": {}}, "caveats": ["By our own rule, a cell is partly crystallised if its cations' strongest Bragg peak is over half a perfect crystal's. Glassy ones have 0.15 to 0.4 of it, and some lie between.", "The hybrid's gaps of these glasses can miss those of real films by about 2 eV either way. Silica's is 9.9 eV against a measured 8.9 (Afanas'ev and Stesmans, 2000)."], "quench_ps": 14.1, "partly_crystallised": false, "density_g_cm3": 3.116, "optical_permittivity_zz": 3.33, "gap_ev": {"r2scan": 4.393, "hse06": 5.588, "dielectric_dependent_pbe0": 6.851, "dielectric_dependent_pbe0_with_vibrations": 6.743}, "cations": {"Sc": {"anions_around": 5.643, "median_bond_angstrom": 2.109}, "Si": {"anions_around": 4.0, "median_bond_angstrom": 1.633}}, "largest_force_left_ev_angstrom": 0.044, "structure_from_learned_potential": {"lattice_angstrom": [[11.217, 0.0, 0.0], [0.0, 11.217, 0.0], [0.0, 0.0, 11.217]], "sites_fractional": [["Sc", 0.8462, 0.066, 0.956], ["O", 0.8773, 0.7312, 0.0906], ["O", 0.924, 0.7291, 0.3406], ["Sc", 0.9701, 0.3921, 0.0086], ["Si", 0.0506, 0.9734, 0.7115], ["O", 0.8602, 0.4916, 0.1211], ["O", 0.6028, 0.4041, 0.9622], ["Si", 0.357, 0.4022, 0.2362], ["O", 0.5967, 0.1187, 0.1971], ["O", 0.7596, 0.7838, 0.629], ["O", 0.2864, 0.8676, 0.2556], ["O", 0.6626, 0.3734, 0.2076], ["O", 0.6816, 0.1646, 0.9575], ["O", 0.8413, 0.9617, 0.3634], ["Si", 0.492, 0.0182, 0.1858], ["Sc", 0.0696, 0.6929, 0.7405], ["Si", 0.353, 0.9185, 0.3746], ["O", 0.7841, 0.5078, 0.3755], ["Sc", 0.4307, 0.6068, 0.7455], ["Sc", 0.5932, 0.2521, 0.3578], ["O", 0.5787, 0.5146, 0.6958], ["Sc", 0.4874, 0.3807, 0.5957], ["Sc", 0.7411, 0.3086, 0.8551], ["Si", 0.4861, 0.357, 0.8834], ["O", 0.988, 0.1361, 0.3397], ["O", 0.5477, 0.2894, 0.7704], ["O", 0.0062, 0.4729, 0.3024], ["Sc", 0.2242, 0.4924, 0.9633], ["O", 0.1753, 0.6105, 0.2956], ["O", 0.5039, 0.7462, 0.6472], ["O", 0.9708, 0.0282, 0.8207], ["O", 0.3516, 0.513, 0.622], ["Sc", 0.0751, 0.1936, 0.8342], ["Sc", 0.5429, 0.1044, 0.8359], ["O", 0.9454, 0.7339, 0.8559], ["Si", 0.8441, 0.7597, 0.9503], ["O", 0.7883, 0.2883, 0.686], ["O", 0.1396, 0.8652, 0.7552], ["O", 0.3963, 0.0593, 0.7363], ["Sc", 0.579, 0.2595, 0.0969], ["Sc", 0.2045, 0.9526, 0.1148], ["O", 0.9109, 0.2329, 0.9129], ["Sc", 0.7063, 0.5444, 0.0445], ["Sc", 0.5981, 0.8172, 0.9833], ["Sc", 0.8396, 0.3792, 0.2648], ["Si", 0.8549, 0.1036, 0.3932], ["O", 0.2903, 0.8626, 0.9733], ["Sc", 0.9363, 0.4214, 0.7167], ["O", 0.0661, 0.298, 0.6924], ["O", 0.9612, 0.28, 0.1553], ["Si", 0.5226, 0.7768, 0.5041], ["Sc", 0.2709, 0.2122, 0.0536], ["Sc", 0.613, 0.5396, 0.3167], ["O", 0.9852, 0.9518, 0.59], ["Sc", 0.9384, 0.5781, 0.4557], ["O", 0.8288, 0.1178, 0.5344], ["O", 0.2831, 0.986, 0.4761], ["O", 0.4664, 0.7096, 0.9132], ["O", 0.7863, 0.8945, 0.9604], ["O", 0.3848, 0.4531, 0.8613], ["O", 0.5638, 0.929, 0.8512], ["O", 0.1436, 0.3231, 0.9478], ["O", 0.6806, 0.0781, 0.7122], ["O", 0.1582, 0.0765, 0.7027], ["O", 0.444, 0.2873, 0.2375], ["O", 0.0713, 0.8476, 0.1579], ["O", 0.6058, 0.6688, 0.4542], ["O", 0.7204, 0.6833, 0.9264], ["O", 0.2011, 0.0867, 0.94], ["Sc", 0.911, 0.8693, 0.2132], ["O", 0.0918, 0.5163, 0.7495], ["O", 0.8491, 0.5248, 0.6048], ["Si", 0.1424, 0.4809, 0.3542], ["Si", 0.0055, 0.1489, 0.1948], ["O", 0.3277, 0.2832, 0.5885], ["O", 0.6075, 0.2154, 0.5372], ["O", 0.3011, 0.3957, 0.1019], ["O", 0.9993, 0.7063, 0.574], ["O", 0.4175, 0.5296, 0.2691], ["O", 0.9213, 0.0497, 0.1242], ["O", 0.7742, 0.2119, 0.3371], ["O", 0.1101, 0.4839, 0.4944], ["O", 0.4406, 0.2401, 0.9615], ["O", 0.2557, 0.6581, 0.8467], ["Sc", 0.6968, 0.6122, 0.6102], ["Sc", 0.2708, 0.9728, 0.8295], ["O", 0.5768, 0.9089, 0.5156], ["O", 0.5473, 0.4079, 0.4326], ["O", 0.373, 0.0647, 0.1146], ["O", 0.404, 0.7826, 0.4165], ["Sc", 0.9981, 0.622, 0.1761], ["O", 0.0745, 0.5387, 0.0413], ["Sc", 0.3262, 0.6837, 0.2469], ["Sc", 0.2013, 0.4155, 0.6339], ["Si", 0.7247, 0.1785, 0.6137], ["Sc", 0.8922, 0.8338, 0.5075], ["O", 0.5405, 0.8975, 0.1264], ["O", 0.4585, 0.0044, 0.3271], ["O", 0.2413, 0.3811, 0.325], ["O", 0.3009, 0.6495, 0.0737], ["Sc", 0.634, 0.8977, 0.6819], ["O", 0.6218, 0.6288, 0.1616], ["O", 0.8488, 0.4478, 0.8767], ["Si", 0.3284, 0.7248, 0.9541], ["Sc", 0.2996, 0.113, 0.596], ["O", 0.1452, 0.1259, 0.1656]]}, "structure_after_r2scan": {"lattice_angstrom": [[11.119, 0.065, -0.008], [0.065, 11.376, -0.29], [-0.008, -0.29, 11.178]], "sites_fractional": [["Sc", 0.846, 0.0679, 0.9526], ["O", 0.8802, 0.717, 0.0923], ["O", 0.9257, 0.7123, 0.3483], ["Sc", 0.9712, 0.3869, 0.0236], ["Si", 0.0486, 0.9708, 0.7029], ["O", 0.8559, 0.4875, 0.1405], ["O", 0.6031, 0.4035, 0.9707], ["Si", 0.3535, 0.4058, 0.2293], ["O", 0.5952, 0.1209, 0.1968], ["O", 0.7589, 0.7708, 0.6016], ["O", 0.2833, 0.8692, 0.2458], ["O", 0.6634, 0.3654, 0.2201], ["O", 0.6824, 0.1635, 0.9554], ["O", 0.843, 0.9625, 0.3489], ["Si", 0.4912, 0.0209, 0.1833], ["Sc", 0.0788, 0.6908, 0.7425], ["Si", 0.3485, 0.9217, 0.3676], ["O", 0.7734, 0.5106, 0.4046], ["Sc", 0.4385, 0.6086, 0.7412], ["Sc", 0.592, 0.25, 0.3557], ["O", 0.5859, 0.5171, 0.6813], ["Sc", 0.4897, 0.3773, 0.5965], ["Sc", 0.741, 0.3068, 0.8607], ["Si", 0.4856, 0.3581, 0.8879], ["O", 0.9923, 0.1354, 0.3429], ["O", 0.552, 0.2905, 0.7731], ["O", 0.0052, 0.4695, 0.3191], ["Sc", 0.2142, 0.4958, 0.9559], ["O", 0.1727, 0.6077, 0.2994], ["O", 0.4893, 0.7519, 0.6443], ["O", 0.9632, 0.0274, 0.8112], ["O", 0.353, 0.5074, 0.6262], ["Sc", 0.0729, 0.1918, 0.8326], ["Sc", 0.5454, 0.1038, 0.8299], ["O", 0.9526, 0.7357, 0.8588], ["Si", 0.8516, 0.7564, 0.956], ["O", 0.7895, 0.2852, 0.6911], ["O", 0.1359, 0.8653, 0.75], ["O", 0.3963, 0.0532, 0.738], ["Sc", 0.5803, 0.2591, 0.097], ["Sc", 0.2053, 0.9621, 0.11], ["O", 0.9101, 0.2314, 0.9195], ["Sc", 0.7185, 0.55, 0.0397], ["Sc", 0.6002, 0.8221, 0.9754], ["Sc", 0.8373, 0.3796, 0.2818], ["Si", 0.8576, 0.1018, 0.3903], ["O", 0.2906, 0.8652, 0.9685], ["Sc", 0.9393, 0.4229, 0.7329], ["O", 0.066, 0.2977, 0.6959], ["O", 0.9633, 0.2855, 0.1702], ["Si", 0.5093, 0.7743, 0.5013], ["Sc", 0.2711, 0.2166, 0.0521], ["Sc", 0.6029, 0.5329, 0.3116], ["O", 0.9873, 0.9506, 0.5777], ["Sc", 0.9489, 0.5769, 0.4745], ["O", 0.83, 0.1142, 0.5321], ["O", 0.2761, 0.9911, 0.4705], ["O", 0.4685, 0.7126, 0.9121], ["O", 0.8055, 0.8934, 0.992], ["O", 0.3866, 0.455, 0.8618], ["O", 0.5848, 0.9313, 0.8462], ["O", 0.1404, 0.3211, 0.9472], ["O", 0.6786, 0.0767, 0.7023], ["O", 0.1568, 0.0721, 0.7016], ["O", 0.4406, 0.2911, 0.2254], ["O", 0.0626, 0.8736, 0.1488], ["O", 0.5844, 0.6626, 0.4456], ["O", 0.7243, 0.69, 0.9242], ["O", 0.1983, 0.0874, 0.9385], ["Sc", 0.8979, 0.8888, 0.1812], ["O", 0.0989, 0.5128, 0.7698], ["O", 0.8644, 0.5255, 0.6218], ["Si", 0.1458, 0.483, 0.3612], ["Si", 0.0081, 0.1551, 0.1998], ["O", 0.3293, 0.2785, 0.5989], ["O", 0.6091, 0.2186, 0.5359], ["O", 0.2946, 0.4003, 0.0965], ["O", 0.0088, 0.7104, 0.5789], ["O", 0.4134, 0.5325, 0.2638], ["O", 0.9181, 0.0653, 0.1216], ["O", 0.7772, 0.2112, 0.3408], ["O", 0.1225, 0.4902, 0.5041], ["O", 0.4403, 0.2421, 0.9592], ["O", 0.2577, 0.663, 0.8386], ["Sc", 0.7025, 0.593, 0.5761], ["Sc", 0.2685, 0.9697, 0.826], ["O", 0.5694, 0.9026, 0.5117], ["O", 0.538, 0.404, 0.4306], ["O", 0.3741, 0.0669, 0.11], ["O", 0.3924, 0.7874, 0.4102], ["Sc", 0.9864, 0.6147, 0.1956], ["O", 0.0716, 0.5328, 0.0532], ["Sc", 0.3186, 0.6847, 0.244], ["Sc", 0.2047, 0.4111, 0.6419], ["Si", 0.7251, 0.1776, 0.6126], ["Sc", 0.8975, 0.8282, 0.4921], ["O", 0.5435, 0.9002, 0.1226], ["O", 0.4546, 0.0063, 0.3238], ["O", 0.2436, 0.3833, 0.3239], ["O", 0.2963, 0.6551, 0.0672], ["Sc", 0.6414, 0.891, 0.6701], ["O", 0.6234, 0.6176, 0.1628], ["O", 0.8459, 0.4464, 0.8952], ["Si", 0.328, 0.7276, 0.9509], ["Sc", 0.3004, 0.1111, 0.5997], ["O", 0.148, 0.1343, 0.1658]]}, "run_times": ["r²SCAN and HSE06 on the channel's crystal in our DFT code (8 atoms): 44 s on 16 vCPUs (Intel Xeon).", "melt and quench of the insulator on the channel with PET-MAD, 10 runs (239 atoms): 622 to 2,443 s each on 16 vCPUs (AMD EPYC, Intel Xeon).", "r²SCAN relaxation of the stack in our DFT code, 10 runs (239 atoms): 214 to 641 s each on 16 vCPUs (AMD EPYC, Intel Xeon).", "melt, quench and vibrations of the glass with PET-MAD, on its energy's gradient, 6 runs (106 atoms): 4,862 to 5,026 s each on 4 vCPUs (AMD EPYC).", "r²SCAN relaxation of the glass in our DFT code, 6 runs (106 atoms): 108 to 220 s each on 16 vCPUs (AMD EPYC, Intel Xeon).", "levels of the glass in our DFT code, once with HSE06 and twice with dielectric-dependent PBE0, 6 runs (106 atoms): 182 to 493 s each on 16 vCPUs (AMD EPYC, Intel Xeon)."]}